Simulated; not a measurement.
{"formula": "Sc2MgZn16", "space_group": "R3m", "property": "electric field gradients and quadrupole couplings", "method": {"name": "r²SCAN", "program": "dft", "known_error": "In our tests on 74 crystals, 83 quadrupole couplings of various elements lay typically 10% from the measured ones, and within 25% four times in five, though small ones can be far off."}, "notes": ["The gradients are for atoms at rest. Vzz is the tensor's principal value of largest size. A coupling is the size of eQVzz/h, for the isotope's tabulated quadrupole moment Q (Stone, IAEA, INDC(NDS)-0833, 2021). A site's number counts its element's sites in the structure's order."], "caution": "Some of these results are doubtful; see the notes after them.", "values": {"sites": {"Sc1": {"Vzz_1e21_V_per_m2": -0.27, "asymmetry": 0.0, "Vzz_axis": "along c (towards a neighbouring Zn)", "isotope": "45Sc", "quadrupole_coupling_size_MHz": 1.42, "highest_NQR_line_MHz": 0.304}, "Sc2": {"Vzz_1e21_V_per_m2": 0.41, "asymmetry": 0.0, "Vzz_axis": "along c (towards a neighbouring Mg)", "isotope": "45Sc", "quadrupole_coupling_size_MHz": 2.16, "highest_NQR_line_MHz": 0.462}, "Mg": {"Vzz_1e21_V_per_m2": -0.42, "asymmetry": 0.0, "isotope": "25Mg", "quadrupole_coupling_size_MHz": 2.03, "highest_NQR_line_MHz": 0.609}, "Zn1": {"Vzz_1e21_V_per_m2": -0.57, "asymmetry": 0.0, "isotope": "67Zn", "quadrupole_coupling_size_MHz": 1.67, "highest_NQR_line_MHz": 0.501}, "Zn2": {"Vzz_1e21_V_per_m2": 1.6, "asymmetry": 0.37, "isotope": "67Zn", "quadrupole_coupling_size_MHz": 4.71, "highest_NQR_line_MHz": 1.38}, "Zn3": {"Vzz_1e21_V_per_m2": -0.48, "asymmetry": 0.24, "isotope": "67Zn", "quadrupole_coupling_size_MHz": 1.4, "highest_NQR_line_MHz": 0.417}, "Zn4": {"Vzz_1e21_V_per_m2": 1.52, "asymmetry": 0.68, "isotope": "67Zn", "quadrupole_coupling_size_MHz": 4.47, "highest_NQR_line_MHz": 1.25}, "Zn5": {"Vzz_1e21_V_per_m2": 2.44, "asymmetry": 0.93, "isotope": "67Zn", "quadrupole_coupling_size_MHz": 7.18, "highest_NQR_line_MHz": 1.92}}}, "structure": {"cell": {"a": 8.792, "c": 12.922}, "sites": [["Sc", "3a", 0, 0, 0], ["Sc", "3a", 0, 0, 0.3225], ["Mg", "3a", 0, 0, 0.5686], ["Zn", "3a", 0, 0, 0.7764], ["Zn", "9b", 0.1615, 0.8385, 0.1464], ["Zn", "9b", 0.1684, 0.8316, 0.4946], ["Zn", "9b", 0.1732, 0.8268, 0.842], ["Zn", "18c", 0.0002, 0.3039, 0.6615]], "relaxed_in": "r²SCAN", "starting_structure": "a calculated one from the Alexandria database"}, "ground_state": {"method": "r²SCAN", "program": "dft", "energy_above_hull_meV_per_atom": 14, "magnetic_order": "none"}, "notes_on_the_results": {"notes": ["At Mg, Zn1, Zn2, Zn3, Zn4 and Zn5, a coarser mesh of k-points may change the gradient by up to a quarter, or by 0.04 × 10²¹ V/m² where it is small.", "Where the asymmetry is near 1, Vzz's sign and axis say little."]}, "run_times": {"this_property": ["r²SCAN single point with electric field gradients, 2 runs (19 atoms): 21 s (704 k-points) and 37 s (400 k-points) on 16 vCPUs."]}}